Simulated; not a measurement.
{"material": "amorphous Si₅₃Al₂₆Ca₂₁ oxynitride with 33% N", "family": "silicate glasses and oxynitrides", "design": {"base": "Si", "second": "Al", "second_percent": 26, "third": "Ca", "third_percent": 21, "fourth": null, "fourth_percent": 0, "nitrogen": 33}, "nominal_atomic_percent": {"Al": 10.72, "Ca": 8.66, "N": 19.39, "O": 39.37, "Si": 21.86}, "method": "One cell of this glass, which learned potentials quenched from the melt and DFT then relaxed. One cell's values scatter about the glass's. Springs kept the hot anions from pairing. So fast a quench leaves more disorder than a real glass has, and the composition may really crystallise or unmix. VASP then calculated the cells in r²SCAN+rVV10 at one k-point, without spin. A cell counts as relaxed if no force is over 0.15 eV/Å. A learned potential proposes how the ions follow a strain or a field, and directions in which it slides are pinned. That can leave one cell's modulus a fifth too high. The moduli are Voigt's averages, an upper bound. Neighbours are counted within 1.32 times the cation's usual distance to its three nearest anions, and their means are over the cations. The mean bond length averages each kind of bond's median. The formation energy is from the elements' crystals and molecules, whose runs had their own cutoff and k-meshes, with no correction. The electrons' responses are plain r²SCAN's. The spectrum is of independent electrons on a finer mesh, with the empty bands raised by HSE06's shift. Tauc's line is fitted where α is 30,000 to 200,000 per cm, and no gap is given where it ends well below the cells' lowest transitions. The index is at 633 nm, from ε∞ in a finite field, with that spectrum's dispersion.", "check_against_measurements": {"summary": "Against measurements on dense films and bulk glasses of oxides and oxynitrides, this method's mean error, and its root-mean-square error in a change, were: density 1% low and 5% (45 cases); Young's modulus 18% low and 21% (29 cases); index 1% high and 3% (34 cases); dielectric constant κ 3% low and 37% (76 cases); Tauc gap 13% low and 23% (31 cases, and 1 with no value). Over amorphous materials of all sorts, they were 1% high and 2% for 50 bond lengths, and 1% high and 13% for 53 coordination numbers. No formation energy or thermal conductivity was compared.", "properties": {"density": {"bar": "met", "least_change_taken_as_resolved": "12%"}, "Young's modulus": {"bar": "missed, with an error in a change of 21% (23% among films), against a bar of 11% and 64% for predicting no change", "least_change_taken_as_resolved": "26%"}, "refractive index": {"bar": "missed, with an error in a change of 4.1% among films, against a bar of 3.5% and 19% for predicting no change", "least_change_taken_as_resolved": "7%"}, "dielectric constant κ": {"bar": "missed, with an error in a change of 37% (45% among films), against a bar of 15% and 90% for predicting no change", "least_change_taken_as_resolved": "57%"}, "Tauc gap": {"bar": "missed, with an error in a change of 23%, against a bar of 9% and 39% for predicting no change", "least_change_taken_as_resolved": "26%"}, "mean bond length": {"bar": "missed, with an error in a change of 2.7% among films, against a bar of 2% and 22% for predicting no change", "least_change_taken_as_resolved": "4%"}, "mean coordination number": {"bar": "missed, with an error in a change of 13% (15% among films), against a bar of 10% and 69% for predicting no change", "least_change_taken_as_resolved": "17%"}}}, "atoms_in_the_cell": {"Al": 11, "Ca": 9, "N": 19, "O": 39, "Si": 21}, "density_g_per_cm3": 2.798, "youngs_modulus_gpa": 105.059, "mean_coordination": 4.366, "mean_bond_length_angstrom": 1.919, "formation_energy_ev_per_atom": -2.482, "static_dielectric_constant": 7.892, "refractive_index": 1.737, "tauc_gap_ev": 5.402, "bulk_modulus_gpa": 74.315, "shear_modulus_gpa": 41.546, "electronic_dielectric_constant": 2.955, "hse06_gap_between_levels_at_gamma_ev": 4.515, "failures": [], "structure_from_the_learned_potential": {"cubic_cell_side_angstrom": 10.867, "positions_angstrom": {"Al": [[4.166, 8.957, 2.77], [5.635, 6.088, 10.64], [6.302, 8.586, 0.649], [8.0, 4.292, 2.722], [6.603, 6.166, 7.45], [6.448, 2.889, 0.067], [4.045, 3.569, 6.955], [1.658, 7.383, 6.252], [3.868, 6.805, 8.202], [7.838, 9.61, 4.262], [3.45, 6.452, 3.607]], "Ca": [[8.16, 1.143, 1.821], [9.104, 4.04, 9.596], [2.378, 7.418, 0.242], [0.743, 9.067, 8.778], [7.838, 9.395, 7.758], [4.277, 0.308, 8.065], [9.016, 1.775, 4.907], [1.236, 4.864, 8.194], [9.245, 6.753, 4.292]], "N": [[3.294, 10.248, 3.732], [0.81, 5.72, 0.55], [2.123, 7.14, 7.971], [4.447, 5.045, 8.027], [0.369, 3.321, 9.996], [2.639, 0.809, 6.155], [1.08, 9.598, 0.284], [1.111, 0.641, 2.418], [6.063, 1.307, 0.679], [7.746, 8.267, 2.995], [1.509, 3.343, 1.775], [1.512, 2.774, 4.197], [5.901, 6.926, 1.324], [3.544, 10.62, 1.14], [9.502, 7.805, 8.879], [10.634, 7.463, 6.276], [9.998, 10.241, 6.948], [5.117, 7.595, 4.03], [8.087, 8.473, 0.249]], "O": [[1.421, 9.232, 5.622], [10.379, 0.985, 0.288], [9.035, 5.933, 0.092], [9.894, 5.272, 7.832], [2.108, 1.282, 10.547], [4.04, 9.33, 6.072], [6.64, 0.421, 8.07], [7.19, 5.723, 3.421], [4.209, 2.607, 8.568], [2.302, 3.44, 6.678], [9.851, 2.321, 2.91], [5.055, 3.17, 5.612], [8.055, 7.073, 6.862], [7.497, 3.351, 4.194], [4.337, 6.972, 9.898], [5.327, 4.287, 10.558], [6.713, 9.177, 5.612], [7.048, 6.421, 9.376], [5.315, 7.395, 7.016], [9.09, 1.62, 8.184], [2.766, 4.34, 10.209], [5.678, 9.672, 1.98], [7.395, 2.406, 6.535], [0.102, 1.919, 6.338], [2.462, 6.602, 4.988], [7.789, 0.378, 3.863], [6.874, 4.9, 6.338], [3.145, 7.604, 2.293], [3.587, 1.994, 2.765], [9.579, 9.16, 4.568], [2.929, 9.915, 9.304], [9.616, 10.033, 1.866], [0.543, 0.778, 8.726], [3.535, 4.741, 3.18], [7.665, 3.541, 1.169], [9.611, 5.103, 2.551], [5.553, 9.711, 10.392], [7.169, 2.857, 9.253], [10.126, 7.498, 1.933]], "Si": [[2.86, 0.525, 2.555], [10.574, 9.139, 5.824], [0.172, 10.625, 1.252], [1.35, 4.149, 0.285], [9.576, 6.824, 7.491], [8.491, 7.217, 10.057], [8.89, 8.562, 1.744], [7.446, 1.786, 8.054], [4.152, 4.029, 9.391], [2.832, 10.25, 5.338], [10.221, 5.972, 1.297], [10.385, 0.89, 7.494], [5.304, 8.35, 5.61], [0.576, 2.273, 2.792], [6.624, 3.524, 5.577], [2.718, 3.376, 3.036], [6.464, 7.073, 2.916], [2.443, 10.532, 10.695], [1.715, 2.166, 5.795], [0.601, 1.681, 10.108], [5.224, 10.794, 0.734]]}}, "structure_relaxed_by_dft": {"cubic_cell_side_angstrom": 10.825, "positions_angstrom": {"Al": [[4.148, 8.934, 2.741], [5.62, 6.05, 10.596], [6.264, 8.546, 0.62], [8.0, 4.262, 2.707], [6.578, 6.121, 7.42], [6.426, 2.882, 0.064], [4.029, 3.554, 6.916], [1.659, 7.357, 6.234], [3.859, 6.781, 8.17], [7.809, 9.573, 4.255], [3.456, 6.428, 3.59]], "Ca": [[8.092, 1.145, 1.829], [9.052, 4.021, 9.547], [2.387, 7.41, 0.221], [0.729, 9.033, 8.731], [7.777, 9.32, 7.766], [4.276, 0.285, 8.037], [8.979, 1.756, 4.897], [1.23, 4.854, 8.171], [9.207, 6.728, 4.276]], "N": [[3.28, 10.203, 3.728], [0.827, 5.718, 0.538], [2.108, 7.116, 7.957], [4.444, 5.023, 7.997], [0.364, 3.324, 9.95], [2.632, 0.816, 6.156], [1.043, 9.567, 0.274], [1.089, 0.637, 2.423], [6.013, 1.315, 0.689], [7.719, 8.224, 2.995], [1.497, 3.346, 1.775], [1.508, 2.775, 4.187], [5.885, 6.89, 1.317], [3.516, 10.545, 1.144], [9.473, 7.763, 8.837], [10.6, 7.435, 6.249], [9.935, 10.194, 6.929], [5.104, 7.562, 4.014], [8.051, 8.445, 0.238]], "O": [[1.421, 9.205, 5.616], [10.324, 1.001, 0.293], [9.011, 5.903, 0.096], [9.854, 5.234, 7.782], [2.103, 1.282, 10.518], [4.031, 9.297, 6.066], [6.619, 0.397, 8.051], [7.177, 5.688, 3.406], [4.197, 2.582, 8.525], [2.284, 3.445, 6.664], [9.792, 2.331, 2.907], [5.015, 3.154, 5.557], [8.022, 7.039, 6.81], [7.474, 3.319, 4.158], [4.342, 6.961, 9.856], [5.304, 4.264, 10.526], [6.694, 9.141, 5.601], [7.03, 6.384, 9.328], [5.3, 7.359, 6.991], [9.055, 1.634, 8.159], [2.763, 4.329, 10.167], [5.668, 9.634, 1.96], [7.344, 2.367, 6.494], [0.099, 1.909, 6.31], [2.492, 6.585, 4.987], [7.741, 0.381, 3.856], [6.854, 4.863, 6.303], [3.131, 7.573, 2.279], [3.572, 1.981, 2.746], [9.555, 9.134, 4.531], [2.909, 9.864, 9.265], [9.55, 10.015, 1.869], [0.543, 0.772, 8.696], [3.551, 4.723, 3.16], [7.66, 3.532, 1.141], [9.602, 5.086, 2.547], [5.52, 9.677, 10.324], [7.119, 2.85, 9.206], [10.095, 7.487, 1.918]], "Si": [[2.838, 0.516, 2.555], [10.533, 9.106, 5.8], [0.149, 10.592, 1.255], [1.349, 4.143, 0.282], [9.538, 6.789, 7.447], [8.466, 7.184, 10.018], [8.845, 8.536, 1.738], [7.409, 1.772, 8.019], [4.142, 4.006, 9.347], [2.824, 10.217, 5.332], [10.201, 5.96, 1.293], [10.34, 0.884, 7.468], [5.286, 8.314, 5.591], [0.562, 2.277, 2.786], [6.591, 3.493, 5.532], [2.714, 3.366, 3.025], [6.444, 7.036, 2.905], [2.417, 10.484, 10.654], [1.707, 2.17, 5.782], [0.595, 1.688, 10.071], [5.191, 10.753, 0.723]]}}, "run_times": ["melt and quench on the learned potential PET-MAD-S 1.6 (with VASP's single points, to correct its pressure), 6 runs (97 to 102 atoms): 8,296 to 8,827 s each on 4 vCPUs (AMD EPYC).", "r²SCAN+rVV10 relaxation in VASP, 6 runs (97 to 102 atoms): 354 to 561 s each on 16 vCPUs (AMD EPYC).", "r²SCAN response to a field in VASP, 4 runs (97 to 102 atoms): 661 to 1,812 s each on 16 vCPUs (AMD EPYC, Intel Xeon).", "r²SCAN+rVV10 force constants in VASP, 4 runs (97 to 102 atoms): 520 to 648 s each on 16 vCPUs (AMD EPYC).", "r²SCAN+rVV10 elastic constants in VASP, 6 runs (97 to 102 atoms): 849 to 1,576 s each on 16 vCPUs (AMD EPYC, Intel Xeon).", "HSE06 levels in VASP, 4 runs (97 to 102 atoms): 102 to 182 s each on 16 vCPUs (AMD EPYC).", "r²SCAN optical spectrum in VASP, 4 runs (97 to 102 atoms): 515 to 873 s each on 16 vCPUs (AMD EPYC, Intel Xeon)."]}